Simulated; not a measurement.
{"formula": "Ba3H2As4O14", "space_group": "C2/c", "property": "relaxed structure and formation energy", "method": {"name": "r²SCAN", "program": "dft", "known_error": "On oxides and halides in our tests, it missed measured formation enthalpies by 0.07 eV per atom and volumes by 1% on average. Its competing phases and elements may have used any of our builds. Put on one zero, their energies agreed within 0.13 meV per atom in nine of ten, but about one magnetic run in fifty ended in another state."}, "notes": ["A learned potential took the relaxation's first steps, and DFT finished it. No distortion of lower symmetry was looked for, except any that an order of spins or orbitals brings, so the crystal may be unstable against one.", "The hull is built from a list of measured and predicted phases of these elements, in the same method. Most of those were relaxed by a learned potential and then loosely by DFT, which in a few left the potential's cell as it was.", "A label such as Ba1 counts that element's sites, in the structure's order.", "The formation energy is relative to bcc Ba, H₂ molecules, black As (not its usual form) and O₂ molecules.", "Our list of phases has no other structure of this formula, so none was compared.", "The gap in r²SCAN is typically 20 to 30% too narrow, by our tests."], "values": {"formation_energy_eV_per_atom": -1.976, "energy_above_hull_meV_per_atom": 9, "cohesive_energy_eV_per_atom": 4.67, "band_gap_eV": 4.45, "gap_is_direct": true, "least_direct_gap_eV": 4.45, "density_g_per_cm3": 4.48, "volume_Å3_per_atom": 15.1, "magnetic_order": "none", "dimensions_of_bonding": 3, "is_polar": false, "nearest_neighbours_Å": {"H–O": 1.0, "As–O": 1.65, "Ba–O": 2.66}, "neighbours": {"Ba1": "8 O at 2.77 to 3.10 Å", "Ba2": "9 O at 2.66 to 3.15 Å [1 more O at 3.77 Å]", "H": "1 O at 1.00 Å, facing 1 O at 1.69 Å (O–H···O 172°)", "As1 and As2": "4 O at 1.65 to 1.84 Å", "O1": "2 As at 1.73 and 1.84 Å (123° apart) and 1 Ba at 3.15 Å", "O2, O4, O5 and O7": "1 As at 1.65 to 1.67 Å and 2 Ba at 2.66 to 2.99 Å", "O3": "1 As at 1.67 Å and 3 Ba (1 at 2.70, 1 at 2.90 and 1 at 3.10 Å)", "O6": "1 H at 1.00 Å, 1 As at 1.74 Å and 1 Ba at 2.80 Å"}, "lowest_mixture_of_other_formulas": [{"formula": "BaHAsO4", "space_group": "Pbca", "share_of_atoms": 0.609, "formation_energy_eV_per_atom": -2.03, "structure_is_from": "the Materials Project"}, {"formula": "BaAs2O6", "space_group": "P6_3/mcm", "share_of_atoms": 0.391, "formation_energy_eV_per_atom": -1.915, "structure_is_by_analogy": true}], "energy_above_that_mixture_meV_per_atom": 9}, "structure": {"cell": {"a": 12.058, "b": 8.358, "c": 14.387, "beta": 106.61}, "sites": [["Ba", "4e", 0, 0.1131, 0.25], ["Ba", "8f", 0.2292, 0.4926, 0.4499], ["H", "8f", 0.2449, 0.2388, 0.774], ["As", "8f", 0.013, 0.2238, 0.5372], ["As", "8f", 0.1639, 0.4594, 0.6919], ["O", "8f", 0.034, 0.4107, 0.6078], ["O", "8f", 0.0637, 0.0757, 0.6155], ["O", "8f", 0.0936, 0.2396, 0.4605], ["O", "8f", 0.1288, 0.2429, 0.0099], ["O", "8f", 0.1472, 0.371, 0.2465], ["O", "8f", 0.1859, 0.3165, 0.7832], ["O", "8f", 0.2276, 0.051, 0.3565]], "relaxed_in": "r²SCAN", "before_relaxation": {"source": "a calculated one from the Materials Project", "space_group": "C2/c", "cell": {"a": 12.16, "b": 8.588, "c": 14.581, "beta": 106.05}, "sites": [["Ba", "4e", 0, 0.1178, 0.25], ["Ba", "8f", 0.228, 0.4952, 0.4538], ["H", "8f", 0.2329, 0.2364, 0.7743], ["As", "8f", 0.0159, 0.2219, 0.5395], ["As", "8f", 0.1617, 0.4609, 0.6946], ["O", "8f", 0.034, 0.4118, 0.6066], ["O", "8f", 0.0678, 0.0767, 0.6184], ["O", "8f", 0.0971, 0.2368, 0.4614], ["O", "8f", 0.1273, 0.2385, 0.0072], ["O", "8f", 0.1441, 0.3723, 0.2498], ["O", "8f", 0.1797, 0.3183, 0.786], ["O", "8f", 0.226, 0.0475, 0.3518]]}}, "notes_on_the_results": {"notes": ["Through its 8 O, Ba1 shares edges with 4 Ba, and corners with 2 Ba and 8 As. Through its 9 O, Ba2 shares edges with 4 Ba and 3 As, and corners with 1 Ba and 4 As. Through its 4 O, As1 shares edges with 2 Ba, and corners with 4 Ba and 1 As (As–O–As 123°). Through its 4 O, As2 shares an edge with 1 Ba, and corners with 4 Ba and 1 As (As–O–As 123°).", "The relaxed crystal is itself among the listed phases, one from the Materials Project, and the Materials Project or the COD lists a sample in its space group.", "No moments survive from a start with parallel spins.", "The band gap is direct, at Γ. The valence bands are as high at a point near k = (0.31, 0.06, −0.22), to within 0.01 eV. Here k is in the reciprocal axes of the conventional cell."]}, "run_times": {"relaxation_and_ground_state": ["The learned potential PET-MAD, first guess at the structure, which DFT may not use (46 atoms): 21 s on 4 vCPUs (AMD EPYC).", "r²SCAN single point, 2 runs (46 atoms): 13 s (16 k-points, spin-polarised) and 21 s (60 k-points) on 16 vCPUs (AMD EPYC).", "r²SCAN relaxation (46 atoms, 16 k-points, 7 steps): 19 s on 16 vCPUs (AMD EPYC).", "r²SCAN single point with band energies, 2 runs (46 atoms, 16 k-points): 18 s (bands at 15 k-points) and 33 s (bands at 52 k-points) on 16 vCPUs (AMD EPYC).", "Together these used 29 vCPU-minutes."]}}